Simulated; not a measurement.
{"formula": "BaSi4O9", "space_group": "P321", "property": "quasiparticle band gap", "method": {"name": "G₀W₀ from r²SCAN, without phonons or spin–orbit coupling, but for the values that name the coupling", "program": "dft", "known_error": "In our tests on 11 crystals to which it gave over 7 eV, G₀W₀ from r²SCAN missed the measured band gap by 0.45 eV on average and by up to 0.9, and was too wide in all five oxides and too narrow in three of four fluorides."}, "notes": ["For the gap with spin–orbit coupling, each band edge is moved as the coupling moves it in r²SCAN.", "Excitons absorb light below this gap: by some tens of meV in a covalent semiconductor, by up to several tenths of an eV in an oxide, and by 1 to 4 eV where molecular ions or separate groups, such as NO₂⁻ or VO₄³⁻, hold them.", "The DFT code gives the quasiparticle levels, and our own scripts extrapolate them in plane waves and k-points and interpolate them onto a denser mesh of k-points.", "The remaining notes are on the crystal's structure and ground state.", "The measured crystal that matches it was made under high pressure, and may be only metastable at normal pressure.", "A real form can lie above another if it is made at high pressure or temperature. DFT can also misrank two forms, as r²SCAN puts rutile above anatase, and hcp Co above bcc."], "caution": "Some of these results are doubtful; see the notes after them.", "values": {"band_gap_eV": 7.85, "gap_type": "direct, or nearly so", "valence_top_at": "Γ", "conduction_bottom_at": "Γ", "least_direct_gap_eV": 7.85, "numerical_error_eV": 0.12, "quasiparticle_weight_at_valence_top": 0.81, "quasiparticle_weight_at_conduction_bottom": 0.87, "gap_between_the_same_states_in_r²SCAN_eV": 5.32, "gap_between_the_same_states_with_bare_exchange_eV": 14.9, "band_gap_with_spin_orbit_eV": 7.85, "least_direct_gap_with_spin_orbit_eV": 7.85}, "structure": {"cell": {"a": 11.266, "c": 4.487}, "sites": [["Ba", "3e", 0.3343, 0, 0], ["Si", "1a", 0, 0, 0], ["Si", "2d", "1/3", "2/3", 0.9032], ["Si", "3f", 0.8188, 0, 0.5], ["Si", "6g", 0.1477, 0.6649, 0.4125], ["O", "3f", 0.5289, 0, 0.5], ["O", "6g", 0.0713, 0.1491, 0.7657], ["O", "6g", 0.1114, 0.7863, 0.33], ["O", "6g", 0.186, 0.6018, 0.1308], ["O", "6g", 0.2586, 0.7406, 0.6759]], "relaxed_in": "r²SCAN", "starting_structure": "a measured one from the Crystallography Open Database"}, "ground_state": {"method": "r²SCAN", "program": "dft", "energy_above_hull_meV_per_atom": 30, "band_gap_eV": 5.32, "magnetic_order": "none"}, "notes_on_the_results": {"notes": ["Those differ slightly, which adds to the error of any difference between the runs, and can by itself fail a check.", "Other k-points, in another valley or along a flat band, lie so near an edge in energy that whether the gap is direct is too close to tell. Taken at face value, the valence band is 0.05 eV lower at M than at Γ.", "On 16 k-points, with the screening and the empty bands cut off at 100 eV, G₀W₀'s gap is an unconverged 7.11 eV. Extrapolating the mesh, from 3 and 16 points, changes that by 0.00 eV. Extrapolating the basis, by runs with harder PAW files and cutoffs of up to 260 eV on a coarser mesh, and by a remainder that is fitted to higher cutoffs in small cells, changes it by +0.73 eV. The numerical error is about ±0.12 eV, mostly from the basis.", "Leaving out phonons usually makes so wide a gap wider than the real one, but G₀W₀ itself can fall short here, and the two errors then partly cancel: against measured gaps with the phonons' narrowing removed, G₀W₀ from r²SCAN was 0.3 eV too narrow in MgO and 0.9 in LiF.", "Spin–orbit coupling changes r²SCAN's gap by under 0.02 eV.", "The remaining notes are on the crystal's structure and ground state.", "The crystal's relaxation began in space group P3 with 42 atoms in the primitive cell, and ended within 0.03 Å of the higher symmetry of space group P321.", "Another structure of this formula, one from the Materials Project in space group P-6c2, lies 21 meV per atom below the crystal."]}, "run_times": {"this_property": ["G₀W₀@r²SCAN quasiparticle energies with their ground state, 2 runs (42 atoms, 1,240 bands, 100 eV screening cutoff): 51 s (2 k-points) and 85 s (3 k-points) on 4 vCPUs (AMD EPYC).", "G₀W₀@r²SCAN quasiparticle energies with their ground state (42 atoms, 16 k-points, 1,240 bands, 100 eV screening cutoff): 1.8 min on 16 vCPUs (Intel Xeon).", "G₀W₀@r²SCAN quasiparticle energies with their ground state, 2 runs (42 atoms, 2 k-points): 1.9 min (1,325 bands, 105 eV screening cutoff) and 6.7 min (2,494 bands, 165 eV screening cutoff) on 16 vCPUs (AMD EPYC).", "G₀W₀@r²SCAN quasiparticle energies with their ground state (42 atoms, 2 k-points, 4,816 bands, 260 eV screening cutoff): 18 min on 60 vCPUs (AMD EPYC).", "r²SCAN single point with band energies, 2 runs (42 atoms, 20 k-points): 16 s (bands at 1 k-point) and 24 s (bands at 3 k-points) on 4 vCPUs.", "r²SCAN+SOC single point with band energies (42 atoms, 20 k-points, with a search for the band edges over many further k-points): 34 s on 16 vCPUs (AMD EPYC).", "Together these used 21 vCPU-hours."]}}